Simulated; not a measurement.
{"formula": "Zr2AlN", "space_group": "P6_3/mmc", "property": "electric field gradients and quadrupole couplings", "method": {"name": "r²SCAN", "program": "dft", "known_error": "In our tests on 74 crystals, 83 quadrupole couplings of various elements lay typically 10% from the measured ones, and within 25% four times in five, though small ones can be far off."}, "notes": ["The gradients are for atoms at rest. Vzz is the tensor's principal value of largest size. A coupling is the size of eQVzz/h, for the isotope's tabulated quadrupole moment Q (Stone, IAEA, INDC(NDS)-0833, 2021)."], "caution": "Some of these results are doubtful; see the notes after them.", "structure": {"cell": {"a": 3.244, "c": 14.398}, "sites": [["Zr", "4f", "1/3", "2/3", 0.5888], ["Al", "2c", "1/3", "2/3", 0.25], ["N", "2a", 0, 0, 0]], "relaxed_in": "r²SCAN", "starting_structure": "a calculated one from the Materials Project"}, "values": {"sites": {"Zr": {"Vzz_1e21_V_per_m2": 2.89, "asymmetry": 0.0, "isotope": "91Zr", "quadrupole_coupling_size_MHz": 12.3, "highest_NQR_line_MHz": 3.69}, "Al": {"Vzz_1e21_V_per_m2": -4.9, "asymmetry": 0.0, "Vzz_axis": "along c", "isotope": "27Al", "quadrupole_coupling_size_MHz": 17.4, "highest_NQR_line_MHz": 5.21}, "N": {"Vzz_1e21_V_per_m2": -0.14, "asymmetry": 0.0, "isotope": "14N", "quadrupole_coupling_size_MHz": 0.067, "highest_NQR_line_MHz": 0.05}}}, "ground_state": {"method": "r²SCAN", "program": "dft", "energy_above_hull_meV_per_atom": 57, "magnetic_order": "none"}, "notes_on_the_results": {"notes": ["By Löwdin's projections, Al's p orbital along the axis of Vzz holds 1.03 electrons, and the two across it 0.66 each on average. These counts move charge from anions to cations, so they compare only between sites with like neighbours, and to about 0.03 electron. In our tests such counts followed large changes of a gradient, but not always those of about 10%.", "At Zr and N, a coarser mesh of k-points may change the gradient by up to a quarter, or by 0.04 × 10²¹ V/m² where it is small."]}, "run_times": {"this_property": ["r²SCAN single point with electric field gradients (8 atoms, 3,750 k-points): 8 s on 16 vCPUs (AMD EPYC).", "r²SCAN single point with electric field gradients (8 atoms, 2,000 k-points): 9 s on 4 vCPUs (AMD EPYC).", "r²SCAN single point (8 atoms, 900 k-points): 11 s on 4 vCPUs (AMD EPYC).", "Together these used 3.5 vCPU-minutes."]}}